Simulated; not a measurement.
{"formula": "C12H11CuIN3S2", "space_group": "P-1", "property": "band gap under pressure", "method": {"name": "r²SCAN+rVV10, from cells of slightly less and more volume with the shape and atoms relaxed, at 0 K", "program": "dft", "known_error": "In our tests of r²SCAN on nine mostly stiff crystals without moments, the gap's dE/d ln V was on average 1.0 eV from the measured one and its dE/dP 7 meV per GPa, though a soft crystal's error per GPa can be many times that."}, "notes": ["The slopes leave out spin–orbit coupling, which can change them.", "The remaining notes are on the crystal's structure and ground state.", "r²SCAN binds monovalent Cu in halides too weakly against divalent Cu and the metal, by 0.3 to 0.5 eV for each Cu atom in our tests against measurement. So it makes the real CuCl, CuBr and CuI unstable, and halides with less Cu too stable.", "r²SCAN+rVV10 puts Cu's and Ag's filled d levels too high, so such a compound's gap is typically 0.6 to 1.1 eV too narrow, and can close."], "caution": "Some of these results are doubtful; see the notes after them.", "values": {"gap_slope_with_pressure_meV_per_GPa": null, "gap_slope_with_log_volume_eV": null, "least_direct_gap_slope_with_log_volume_eV": null, "hydrostatic_bulk_modulus_GPa": null}, "structure": {"cell": {"a": 8.606, "b": 8.742, "c": 10.524, "alpha": 94.1, "beta": 97.37, "gamma": 106.29}, "sites": [["Cu", "2i", 0.0424, 0.4697, 0.1122], ["C", "2i", 0.0953, 0.8436, 0.7954], ["C", "2i", 0.1129, 0.6286, 0.6655], ["C", "2i", 0.1405, 0.9468, 0.7041], ["C", "2i", 0.157, 0.7221, 0.568], ["C", "2i", 0.1696, 0.8854, 0.587], ["C", "2i", 0.3232, 0.7287, 0.2587], ["C", "2i", 0.3542, 0.4767, 0.2617], ["C", "2i", 0.4342, 0.3007, 0.6214], ["C", "2i", 0.4404, 0.7624, 0.9801], ["C", "2i", 0.4725, 0.7978, 0.3366], ["C", "2i", 0.5031, 0.1801, 0.136], ["C", "2i", 0.4949, 0.4654, 0.6603], ["N", "2i", 0.0798, 0.686, 0.7777], ["N", "2i", 0.2629, 0.5709, 0.221], ["N", "2i", 0.4568, 0.1346, 0.2286], ["H", "2i", 0.0681, 0.8876, 0.8866], ["H", "2i", 0.1024, 0.5014, 0.6549], ["H", "2i", 0.1488, 0.0723, 0.7241], ["H", "2i", 0.1807, 0.6684, 0.4791], ["H", "2i", 0.2476, 0.8025, 0.2241], ["H", "2i", 0.3034, 0.3494, 0.2305], ["H", "2i", 0.3451, 0.647, 0.9569], ["H", "2i", 0.4282, 0.5486, 0.6309], ["H", "2i", 0.3887, 0.8479, 0.0272], ["H", "2i", 0.457, 0.2523, 0.9541], ["H", "2i", 0.4873, 0.0737, 0.6378], ["S", "2i", 0.2225, -0.0001, 0.4591], ["S", "2i", 0.2392, 0.2287, 0.5253], ["I", "2i", 0.1047, 0.3075, 0.9143]], "relaxed_in": "r²SCAN+rVV10", "starting_structure": "a measured one from the Crystallography Open Database"}, "ground_state": {"method": "r²SCAN+rVV10", "program": "dft", "energy_above_hull_meV_per_atom": 252, "band_gap_eV": 1.55, "band_gap_with_spin_orbit_eV": 1.54, "magnetic_order": "none"}, "notes_on_the_results": {"notes": ["Under pressure the structure rearranges, with atoms moving by up to 0.23 Å, so the numbers that follow may be far off, and don't count as results. With 2% less and more volume (steps of 0.02 in ln V), and the shape and atoms relaxed, the pressure changes by +0.22 and −0.20 GPa, which is a bulk modulus of 10.6 GPa. Each 1% of volume changes a by 0.66%, b by 0.52% and c by −0.07%, and the angles too. The r²SCAN+rVV10 gap changes by −28 meV when squeezed and by +23 meV when stretched, so dE/d ln V is 1.29 eV and dE/dP is −122.0 meV per GPa. The least direct gap changes by −27 meV when squeezed and by +22 meV when stretched, so its dE/d ln V is 1.21 eV and its dE/dP is −113.8 meV per GPa.", "The remaining notes are on the crystal's structure and ground state.", "Its volume ends 5% smaller than in the measured structure from which it began. The calculation leaves out thermal and zero-point expansion."]}, "run_times": {"this_property": ["r²SCAN+rVV10 relaxation in a fixed cell, 11 runs (60 atoms, 64 k-points): from 33 s (1 step) to 2.9 min (12 steps) on 16 vCPUs (AMD EPYC), summing to 24 min.", "r²SCAN+rVV10 single point with band energies, 3 runs (60 atoms, 18 k-points, bands at 52 k-points): 23 to 33 s each on 16 vCPUs (AMD EPYC), summing to 85 s.", "Together these used 6.7 vCPU-hours."]}}